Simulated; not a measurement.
{"formula": "BaCu4S3", "space_group": "Cmcm", "property": "relaxed structure and formation energy", "method": {"name": "r²SCAN", "program": "dft", "known_error": "On compounds other than oxides and halides in our tests, it missed measured formation enthalpies by 0.06 eV per atom and volumes by 1.6% on average. Its competing phases and elements may have used one too. Put on one zero, their energies agreed within 0.13 meV per atom in nine of ten, but about one magnetic run in fifty ended in another state."}, "notes": ["The hull is built from a list of measured and predicted phases of these elements, in the same method. Most of those were relaxed by a learned potential and then loosely by DFT, which in a few left the potential's cell as it was.", "In our tests the cohesive energies of 22 transition metals missed by 0.4 eV per atom on average, and a compound carries its elements' errors in proportion.", "A label such as Cu1 counts that element's sites, in the structure's order.", "The formation energy is relative to bcc Ba, fcc Cu and orthorhombic S₈.", "r²SCAN puts Cu's and Ag's filled d levels too high, so such a compound's gap is typically 0.6 to 1.1 eV too narrow, and can close."], "caution": "Some of these results are doubtful; see the notes after them.", "structure": {"cell": {"a": 3.93, "b": 14.476, "c": 10.099}, "sites": [["Ba", "4c", 0, 0.2544, 0.25], ["Cu", "8f", 0, 0.092, 0.5218], ["Cu", "8f", 0, 0.5026, 0.1267], ["S", "4c", 0, 0.9422, 0.25], ["S", "8f", 0, 0.3504, 0.5513]], "relaxed_in": "r²SCAN", "before_relaxation": {"source": "a measured one from the Crystallography Open Database", "space_group": "Cmcm", "cell": {"a": 4.058, "b": 13.864, "c": 10.373}, "sites": [["Ba", "4c", 0, 0.2456, 0.25], ["Cu", "8f", 0, 0.1076, 0.5309], ["Cu", "8f", 0, 0.4977, 0.1268], ["S", "4c", 0, 0.9316, 0.25], ["S", "8f", 0, 0.3508, 0.5536]]}}, "values": {"formation_energy_eV_per_atom": -0.788, "energy_above_hull_meV_per_atom": 9, "cohesive_energy_eV_per_atom": 4.1, "band_gap_eV": 0.19, "gap_is_direct": false, "least_direct_gap_eV": 0.46, "density_g_per_cm3": 5.64, "volume_Å3_per_atom": 17.96, "magnetic_order": "none", "dimensions_of_bonding": 3, "is_polar": false, "nearest_neighbours_Å": {"Cu–S": 2.26, "Ba–S": 3.19}, "neighbours": {"Ba": "8 S (4 at 3.19, 2 at 3.34 and 2 at 3.35 Å)", "Cu1": "3 S (2 at 2.26 and 1 at 2.36 Å) and 5 Cu (2 at 2.62, 1 at 2.70 and 2 at 2.79 Å)", "Cu2": "4 S (1 at 2.26, 2 at 2.48 and 1 at 2.84 Å) and 6 Cu at 2.49 to 2.79 Å [CuS₄ tetrahedron, uneven bonds, angles 93 to 121°]", "S1": "6 Cu (2 at 2.36 and 4 at 2.48 Å) and 2 Ba at 3.35 Å", "S2": "4 Cu (3 at 2.26 and 1 at 2.84 Å) and 3 Ba (2 at 3.19 and 1 at 3.34 Å)"}, "shortest_distances_of_other_pairs_Å": {"Ba–Cu": 3.61, "Ba–Ba": 3.93}, "lowest_mixture_of_other_formulas": [{"formula": "BaCu3S3", "space_group": "Pm-3n", "share_of_atoms": 0.875, "formation_energy_eV_per_atom": -0.911, "structure_is_from": "Alexandria"}, {"formula": "Cu", "share_of_atoms": 0.125}], "energy_above_that_mixture_meV_per_atom": 9}, "measured": ["Measured at an unlisted temperature: a = 4.058 Å, b = 13.864 Å and c = 10.373 Å (Iglesias et al., Materials Research Bulletin 7, 1247, 1972; COD 1527568). The relaxed volume is 1.6% smaller. In the measured cell, the relaxed fractional coordinates put every atom within 0.24 Å of its measured place. One Ba atom's 8 nearest Cu in the measured crystal lie at a mean of 3.63 Å, and in the relaxed one the same atoms lie at a mean of 3.73 Å. Either the calculation or the measurement may be at fault, since published coordinates are often much less sure than the cell.", "Measured: volume 18.24 Å³/atom (diffraction)."], "notes_on_the_results": {"notes": ["DFT reaches this structure both by itself and after a learned potential has taken the relaxation's first steps. Its relaxation looked for no distortion of lower symmetry, except any that an order of spins or orbitals brings. A separate calculation of its harmonic phonons, in the same method, gave an imaginary mode. That may mean that the crystal would distort at 0 K. These values are for the structure as given.", "With a gap as narrow as this crystal's, r²SCAN can put the wrong valley lowest, as it does in Ge.", "Through its 8 S, Ba shares faces with 2 Ba and 2 Cu, edges with 4 Ba and 6 Cu, and corners with 18 Cu. Through its 3 S, Cu1 shares edges with 3 Ba and 2 Cu, and corners with 2 Ba and 7 Cu (Cu–S–Cu 76 to 156°). Through its 4 S, Cu2 shares a face with 1 Ba, edges with 4 Cu, and corners with 7 Ba and 8 Cu (Cu–S–Cu 76 to 139°).", "Another structure of this formula, one from the Materials Project in space group Pnma, lies 1 meV per atom above the crystal, which counts as a tie, and its volume is about 2% larger.", "The relaxed crystal is itself among the listed phases, one from the Materials Project, and the Materials Project or the COD lists a sample in its space group.", "No moments survive from a start with parallel spins.", "The band gap is indirect, from Γ to the zone-boundary point k = (0, 1, 0). The least direct gap lies at the zone-boundary point k = (0, 1, 0). Here k is in the reciprocal axes of the conventional cell."]}, "run_times": {"relaxation_and_ground_state": ["r²SCAN single point, 7 runs (16 atoms): from 6 s (40 k-points, light settings) to 25 s (48 k-points, spin-polarised) on 4 vCPUs (AMD EPYC), summing to 1.9 min.", "r²SCAN relaxation, 2 runs (16 atoms): 13 s (80 k-points, 5 steps) and 13 s (48 k-points, 6 steps) on 16 vCPUs (AMD EPYC).", "r²SCAN single point with band energies (16 atoms, 96 k-points, bands at 99 k-points): 12 s on 16 vCPUs (AMD EPYC).", "r²SCAN single point with band energies, 2 runs (16 atoms, 96 k-points): 12 s (bands at 8 k-points) and 12 s (bands at 7 k-points) on 4 vCPUs (AMD EPYC).", "Together these used 20 vCPU-minutes."]}}